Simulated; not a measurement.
{"formula": "Sr2FeGaO5", "space_group": "Cmc2_1", "property": "lattice thermal conductivity", "of": {"temperature_K": 600}, "method": {"name": "the phonons' Boltzmann equation with three-phonon, four-phonon and isotope scattering but none by spins, and wave-like tunnelling between branches, on forces from r²SCAN+U", "program": "The DFT code, phono3py 4.13 and FourPhonon 1.3, with our own scripts for the force constants", "known_error": "In our tests near 300 K, some in PBEsol, crystals that were too anharmonic for this method or had imaginary modes came out at 0.3 to 4 times the measured value."}, "notes": ["The crystal is taken as perfectly ordered, and any mixing of its elements on one kind of site, as in a solid solution, would usually lower the conductivity, and greatly if their masses differ widely.", "An element's sites are numbered in the order in which the structure lists them.", "Wavevectors q are in the reciprocal axes of the conventional cell. After ≡ comes the shortest equivalent one.", "The remaining notes are on the crystal's structure and ground state.", "In our tests on oxides, the gap in r²SCAN with a U missed measured ones by 0.5 eV on average, and was about as often too wide as too narrow.", "r²SCAN+U can choose the wrong magnetic order, or give one to a crystal that really has none."], "caution": "Some of these results are doubtful; see the notes after them.", "values": {"conductivity_W_per_m_K": null}, "structure": {"cell": {"a": 3.233, "b": 14.272, "c": 10.26}, "sites": [["Sr", "4a", 0, 0.1103, 0], ["Sr", "4a", 0, 0.1336, 0.3745], ["Fe", "4a", 0, 0.2206, 0.6579], ["Ga", "4a", 0, 0.4431, 0.2305], ["O", "4a", 0, 0.0518, 0.6397], ["O", "4a", 0, 0.2866, 0.0359], ["O", "4a", 0, 0.3159, 0.29], ["O", "4a", 0, 0.3504, 0.6803], ["O", "4a", 0, 0.4995, 0.8883]], "relaxed_in": "r²SCAN+U (U = 2.5 eV on Fe)", "starting_structure": "a calculated one from the Alexandria database"}, "ground_state": {"method": "r²SCAN+U", "program": "dft", "energy_above_hull_meV_per_atom": 74, "magnetic_order": "antiferromagnetic"}, "notes_on_the_results": {"notes": ["The conductivity isn't settled, since at 600 K the calculated widths of its phonons are on average 10.8% of their frequencies, and we trust this perturbation theory only up to 8%. The fitted force constants give no imaginary phonon.", "The solution itself came to 1.51 W/(m K), as a mean over directions. That and the figures below may be far off, and count as no values. In our tests, crystals that were too anharmonic mostly came out at 0.4 to 0.9 times their measured conductivities, but CuI at 4 times. The force constants were fitted to the forces in 40 randomly displaced supercells, with Born charges found by perturbation theory with PBEsol+U, on the crystal as relaxed in that, with a U of 3.5 eV on Fe.", "By direction, the solution came to 2.02 W/(m K) along a, 1.26 along b and 1.24 along c.", "The forces are those of the antiferromagnetic state that was calculated, at 0 K. Its spins then have less symmetry than the crystal, so the fit averages the force constants over their domains, and misses the harmonic forces by 0.2%. Heat that the spins carry is left out, and so is their scattering of phonons. That scattering would lower the lattice's part, above all where the spins are disordered. In our test at 300 K, MnF₂, MnO and MnTe, and NiO and Fe₂O₃ with a U, came out at 0.7 to 1.4 times their measured conductivities, but Cr₂O₃ at 3.4 times.", "The heat capacity is 2.97 MJ/(m³ K). In displacements as large as classical thermal motion's, the cubic forces are 23% of the harmonic ones. The strongest bonds set that figure, which says little of a loosely held atom. Over all the modes, most of which carry little heat, the phonons' widths are on average 10.8% of their frequencies. Four-phonon collisions make 20% of the scattering of those that carry the heat.", "Half of the heat is carried by phonons below 57 cm⁻¹, and nine tenths below 251, in a spectrum that reaches 695. Half is carried by free paths of over 6.5 nm, in modes that hold 0.58% of the heat capacity. Half is carried by phonons that are faster than 2.8 km/s, and half by those that live longer than 2.1 ps. These medians follow whichever modes still carry the heat, so more scattering can raise them.", "By frequency, in steps of 50 cm⁻¹ from zero, the shares of the heat are 40, 31, 9, 7, 3, 1, 2, 2 and 1%, with 5% above 450. By branch, counted from the lowest at each wavevector, the first 6 carry 19, 25, 19, 4, 3 and 1%, and the other 48 together 28%.", "These are the 8 modes with the largest shares of the heat on this mesh of 390 wavevectors, each with its number of equivalent wavevectors, its frequency, speed and lifetime, and their joint share: branch 3 at q = (0, 0, 1/5), ×2, 33 cm⁻¹, 4.9 km/s, 9.7 ps, 3.6%; branch 2 at q = (1/13, 0, 0), ×2, 28 cm⁻¹, 3.5 km/s, 14 ps, 3.5%; branch 2 at q = (0, 1/3, 0), ×2, 27 cm⁻¹, 3.5 km/s, 12 ps, 2.8%; branch 3 at q = (0, 1/3, 1/5), ×4, 56 cm⁻¹, 5.0 km/s, 3.4 ps, 2.7%; branch 2 at q = (1/13, 0, 1/5), ×4, 35 cm⁻¹, 3.2 km/s, 7.4 ps, 2.5%; branch 2 at q = (0, 0, 1/5), ×2, 21 cm⁻¹, 3.3 km/s, 15 ps, 2.5%; branch 3 at q = (1/13, 1/3, 0), ×4, 66 cm⁻¹, 5.6 km/s, 2.3 ps, 2.5%; branch 2 at q = (1/13, 1/3, 1/5), ×8, 44 cm⁻¹, 3.2 km/s, 4.0 ps, 2.3%. The modes nearest Γ also stand for the longer waves that the mesh misses, so their shares, and those of the lowest frequencies, depend on the mesh. The four-phonon rates are sampled at random, so the lifetime and share of a mode that is scattered mostly that way can be far off.", "It would be 18% higher without four-phonon scattering, the same with one isotope of each element, and 1% lower by relaxation times, which treat every collision as resisting the flow. Tunnelling between modes gives 41% of it, or 0.61 W/(m K), which is left out of the shares of the heat above. Our own correction for the longest sound waves, which phono3py's mesh samples poorly, gives 10% of the conductivity. In grains of 100 nm, whose walls scatter every phonon, it is 1.39 W/(m K), or 92% as much. That includes 0.61 W/(m K) of tunnelling, which was calculated again with the walls' scattering added to the modes' widths. Of the heat in those grains, tunnelling aside, half is carried below 66 cm⁻¹ and nine tenths below 319, and the lowest three branches carry 58%. With tunnelling, the conductivity within such a grain is 1.90 W/(m K) along a, 1.17 along b and 1.12 along c. Tunnelling isn't calculated again for the mean values without four-phonon scattering and with one isotope of each element, but is held at 0.61 W/(m K).", "By the fitted force constants, the lowest optical mode at Γ is 85 cm⁻¹, moving the atoms mostly along a, with 37% of its kinetic energy on Sr (34% on Sr1), 37% on Fe, 13% on Ga and 13% on O; and the lowest mode of the waves that double the cell, at the zone-boundary point q = (1, 0, 0) ≡ (0, 1, 0), is 50 cm⁻¹, with 54% of its kinetic energy on Sr (39% on Sr2 and 14% on Sr1), 22% on Fe and 14% on O. A mode can be low because its atoms are heavy, so these shares needn't show which atom is held most loosely.", "At 600 K its phonons are strongly damped. Heat then also shifts their frequencies, which is left out, and can change the value by a third or more.", "A separate calculation of its harmonic spectrum, by frozen waves, found no imaginary mode at its own wavevectors."]}, "run_times": {"this_property": ["Drawing of randomly displaced supercells: 3 s on 4 vCPUs (Intel Xeon).", "r²SCAN+U single point, 44 runs (spin-polarised): from 16 s (108 atoms, 2 k-points) to 2.2 min (180 atoms, 6 k-points) on 16 vCPUs, summing to 32 min.", "PBEsol+U single point (36 atoms, 24 k-points, spin-polarised): 28 s on 4 vCPUs (AMD EPYC).", "PBEsol+U single point (36 atoms, 90 k-points, spin-polarised): 32 s on 16 vCPUs (AMD EPYC).", "PBEsol+U relaxation (36 atoms, 24 k-points, spin-polarised, 7 steps): 29 s on 16 vCPUs (AMD EPYC).", "PBEsol+U single point with band energies, 2 runs (36 atoms, 90 k-points, spin-polarised): 59 s (bands at 31 k-points) and 84 s (bands at 79 k-points) on 16 vCPUs (AMD EPYC).", "PBEsol+U DFPT permittivity and Born charges with their ground state (36 atoms, 40 k-points, further k-points of its own for the field's response, spin-polarised): 1.9 min on 16 vCPUs (AMD EPYC).", "phono3py and FourPhonon, phonon Boltzmann transport with three-phonon scattering and randomly sampled four-phonon processes, after a fit of force constants to given forces (18 atoms, 390 three-phonon q-points): 4.8 min on 16 vCPUs (AMD EPYC).", "Together these used 11 vCPU-hours."]}}